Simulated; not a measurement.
{"series": "Ni on B's site in BP, at each charge, as a scatterer of heat", "what_changes": "the charge", "about": "These values are gathered from the members' own records, and the series may have further members that aren't given here. A pair of members is compared in the methods that have both. The methods disagree on it if two put it in opposite orders, each by more than any stated margin, and it's otherwise too close to tell if one is within that margin. Signs are counted likewise. A percentage is null where the mean size is within the margin. Agreement between methods doesn't show that they're right.", "quantities": [{"quantity": "the thermal resistivity that 1e20 defects per cm³ add at 300 K, in m K/kW", "methods_and_checks": ["Each value is from VASP's force constants in that method, our T-matrix for one defect, and phono3py's Boltzmann equation, with our own sum over the three lowest branches. HSE06 and PBEsol take part of their force constants from r²SCAN, so the three aren't independent. Scattering by free carriers is left out, and for dopants that give them the measured added resistivity is typically four times r²SCAN's. For other impurities r²SCAN's is typically off by a factor of 1.6, either way. Both missed our pass mark of 1.5. Defects nearly always lower the conductivity, so the tally of signs says little here."], "members": [{"member": "a charge of +1", "note": "It's rough in r²SCAN, for a reason that its own record gives.", "r²SCAN": 7.03}, {"member": "a charge of −1", "note": "It's rough in every method, for a reason that its own record gives.", "r²SCAN": 7.81, "HSE06": 9.22, "PBEsol": 7.88}]}, {"quantity": "the fall in the conductivity, as a mean over directions, at 300 K with 1e20 defects per cm³, in per cent", "methods_and_checks": ["Each value is from VASP's force constants in that method, our T-matrix for one defect, and phono3py's Boltzmann equation, with our own sum over the three lowest branches. HSE06 and PBEsol take part of their force constants from r²SCAN, so the three aren't independent. Scattering by free carriers is left out, and for dopants that give them the measured added resistivity is typically four times r²SCAN's. For other impurities r²SCAN's is typically off by a factor of 1.6, either way. Both missed our pass mark of 1.5. Defects nearly always lower the conductivity, so the tally of signs says little here."], "members": [{"member": "a charge of +1", "note": "It's rough in r²SCAN, for a reason that its own record gives.", "r²SCAN": 76.0}, {"member": "a charge of −1", "note": "It's rough in every method, for a reason that its own record gives.", "r²SCAN": 77.9, "HSE06": 82.5, "PBEsol": 78.9}]}, {"quantity": "the guest's mean stiffness against being moved alone, as a change in per cent from that of the atom that it replaces", "methods_and_checks": ["Each value is from VASP's force constants in that method, our T-matrix for one defect, and phono3py's Boltzmann equation, with our own sum over the three lowest branches. HSE06 and PBEsol take part of their force constants from r²SCAN, so the three aren't independent. Scattering by free carriers is left out, and for dopants that give them the measured added resistivity is typically four times r²SCAN's. For other impurities r²SCAN's is typically off by a factor of 1.6, either way. Both missed our pass mark of 1.5."], "members": [{"member": "a charge of +1", "note": "It's rough in r²SCAN, for a reason that its own record gives.", "r²SCAN": -6.0}, {"member": "a charge of −1", "note": "It's rough in every method, for a reason that its own record gives.", "r²SCAN": -9.0, "HSE06": -16.0, "PBEsol": -10.0}]}]}